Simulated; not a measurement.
{"formula": "La2Ga3Ge4", "space_group": "Cmce", "property": "Bader charges", "method": {"name": "r²SCAN, with Bader's analysis of the density", "program": "our DFT code", "known_error": "In our tests on over 100 crystals, our DFT code's and VASP's mean charges of an element differed by 0.01 e in the median, and by about 0.3 e at most, in perchlorates, where our DFT code's match a calculation with all the electrons."}, "notes": ["Sites are numbered by element in the order of the structure's list, and are given only where an element's atoms differ by 0.05 e or more.", "A Bader charge is not an oxidation state: in a salt it's usually smaller, and in an alloy it also counts how the atoms share the space.", "Our own script averages the atoms' charges, and gives any maximum of the density on a bond between two like atoms of a non-metal or metalloid to those atoms.", "Electrons between the atoms, as in an electride, count as an atom's unless the density has a maximum there."], "values": {"mean_charges_e": {"La": 1.45, "Ga": 0.09, "Ge": -0.8}, "charges_of_unlike_sites_e": {"Ga1": 0.19, "Ga2": 0.04, "Ge1": -0.75, "Ge2": -0.84}, "mean_basin_volumes_Å3": {"La": 22.2, "Ga": 17.5, "Ge": 23.6}}, "structure": {"cell": {"a": 6.184, "b": 15.128, "c": 8.17}, "sites": [["La", "8f", 0, 0.1167, 0.4213], ["Ga", "4a", 0, 0, 0], ["Ga", "8e", 0.25, 0.2853, 0.25], ["Ge", "8e", 0.25, 0.4517, 0.25], ["Ge", "8f", 0, 0.1883, 0.0593]], "relaxed_in": "r²SCAN", "starting_structure": "a calculated one from the Alexandria database"}, "ground_state": {"method": "r²SCAN", "program": "our DFT code", "energy_above_hull_meV_per_atom": 86, "magnetic_order": "none"}, "run_times": {"this_property": ["Our DFT code, r²SCAN single point with Bader charges (18 atoms, 240 k-points): 18 s on 16 vCPUs (AMD EPYC)."]}}